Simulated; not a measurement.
{"formula": "BaAg2Au9", "space_group": "R-3m", "property": "orbital make-up of the electronic states", "method": {"name": "r²SCAN, with Löwdin's projections of the states", "program": "our DFT code", "known_error": "In our tests on 61 crystals, our DFT code and VASP agreed within 0.05 eV on a centre and 1 point on a share nine times in ten, but another choice of orbitals often changes a share by 10 to 60% of itself, and typically moves a centre by 0.1 eV, or by 0.3 for an early metal's d and 0.7 for a metal's p."}, "notes": ["Our DFT code projects the states on free atoms' orbitals, made orthogonal by Löwdin's method, and our own script averages over energy, so counts and shares are approximate.", "A shell's centre is the mean energy of the middle 80% of its filled states, over all its element's atoms, and its marks are the means around their 10% and 90% points. Its count includes its share of the bonds, so a formally empty shell has one too.", "Energies are from the Fermi level, and states are counted down to −12 eV, or −17 for Ba 5p. A shell may have gaps between its marks, so its centre is a mean and needn't be a level. Weight in a distant band can pull a mark far out, and the centre too.", "Densities of states are of both spins, and are converged to about 5%, except beside narrow peaks and in dips. Those at the Fermi level are averaged over about 0.1 eV, so beside a steep edge they take in its tail.", "The empty d shell of Ba is projected on for the shares, and not for the counts.", "The d shell of Ba is wide enough to take in part of the neighbours' states, so its weight at the Fermi level can be too high.", "These states are calculated without spin–orbit coupling, which would split Au 5d and Ba 5p."], "caution": "Some of these results are doubtful; see the notes after them.", "structure": {"cell": {"a": 5.634, "c": 26.865}, "sites": [["Ba", "3a", 0, 0, 0], ["Ag", "6c", 0, 0, 0.1521], ["Au", "3b", 0, 0, 0.5], ["Au", "6c", 0, 0, 0.3337], ["Au", "18h", 0.1637, 0.8363, 0.2466]], "relaxed_in": "r²SCAN", "starting_structure": "a calculated one from the Alexandria database"}, "values": {"filled_shells": {"Ba 5p": {"electrons_per_atom": 6.0, "centre_eV": -13.77, "lower_mark_eV": -13.9, "upper_mark_eV": -12.8}, "Ag 4d": {"electrons_per_atom": 9.9, "centre_eV": -4.14, "lower_mark_eV": -5.3, "upper_mark_eV": -3.2}, "Au 5d": {"electrons_per_atom": 9.8, "centre_eV": -4.51, "lower_mark_eV": -6.3, "upper_mark_eV": -2.7}}, "states_at_the_fermi_level_per_eV_per_atom": 0.27, "mean_states_per_eV_per_atom_in_ranges_from_the_fermi_level": {"−1.5 to 0 eV": 0.23, "−0.3 to 0 eV": 0.28, "0 to 0.3 eV": 0.3, "0 to 1.5 eV": 0.33}, "shares_at_the_fermi_level_percent": {"Au 5d": 23, "Ba 5d": 11, "Ag 4d": 1, "the rest": 65}, "states_at_the_fermi_level_per_eV_per_atom_of_its_element": {"Ba 5d": 0.35, "Ag 4d": 0.022, "Au 5d": 0.083}}, "ground_state": {"method": "r²SCAN", "program": "our DFT code", "energy_above_hull_meV_per_atom": 46, "magnetic_order": "none"}, "notes_on_the_results": {"notes": ["Within 1.5 eV of the Fermi level the density of states, per eV and atom and averaged over about 0.1 eV, is highest (0.40) at +0.85 eV. Within 1.5 eV of the Fermi level it is lowest (0.17) at −0.90 eV.", "The rest of the states lies in shells that aren't named, such as most elements' outer s, or in no orbital, as between the atoms. At the Fermi level it is so large that the named shells are a poor description. Most metals' empty p shells aren't projected on, so their neighbours' counts and shares take in part of that weight."]}, "run_times": {"this_property": ["Our DFT code, r²SCAN single point with density of states, 2 runs (12 atoms, 8×8×8 k-mesh, 14×14×14 k-mesh for the density of states): 69 to 87 s each on 16 vCPUs (Intel Xeon).", "Of these, the runs added for the analysis of the shells (methods run: r²SCAN) used 18 vCPU-minutes.", "Of these, the runs added for the analysis of the Fermi level (methods run: r²SCAN) used 23 vCPU-minutes.", "A calculation may also rest on runs that weren't added for it."]}}